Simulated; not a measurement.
{"formula": "K2SrCeSe4", "space_group": "P2/m", "property": "band gap", "method": {"name": "HSE06, without phonons or spin–orbit coupling, but for the values that name the coupling", "program": "dft", "known_error": "In our three tests on gaps that end in an empty f level, HSE06 without spin–orbit coupling lay 0 to 1.1 eV above the measured optical gap."}, "notes": ["The change that spin–orbit coupling makes to the gap is from HSE06 made self-consistent with it.", "Coordinates of k are in the reciprocal axes of the conventional cell.", "The remaining notes are on the crystal's structure and ground state.", "r²SCAN leaves the 4f electron of trivalent Ce at the Fermi level, which can make an insulator a metal. A partly filled 4f shell has several states in r²SCAN, and a calculation can end in one that is up to 0.1 eV per atom above the lowest."], "caution": "The crystal's structure or ground state is in some doubt; see the notes after the results.", "values": {"band_gap_eV": 1.69, "gap_type": "indirect", "valence_top_at": "zone-boundary point k = (0.5, 0, −0.5)", "conduction_bottom_at": "zone-boundary point k = (0.5, 0.5, 0)", "least_direct_gap_eV": 1.93, "least_direct_gap_at": "zone-boundary point k = (0.5, 0, −0.5)", "band_gap_with_spin_orbit_eV": 1.58, "least_direct_gap_with_spin_orbit_eV": 1.74}, "structure": {"cell": {"a": 7.556, "b": 4.368, "c": 7.915, "beta": 108.34}, "sites": [["K", "1a", 0, 0, 0], ["K", "1e", 0.5, 0.5, 0], ["Sr", "1f", 0, 0.5, 0.5], ["Ce", "1g", 0.5, 0, 0.5], ["Se", "2m", 0.2623, 0, 0.7138], ["Se", "2n", 0.281, 0.5, 0.2903]], "relaxed_in": "r²SCAN+rVV10", "starting_structure": "a calculated one from the Alexandria database"}, "ground_state": {"method": "r²SCAN+rVV10", "program": "dft", "energy_above_hull_meV_per_atom": 13, "band_gap_eV": 0.9, "magnetic_order": "none"}, "notes_on_the_results": {"notes": ["The remaining notes are on the crystal's structure and ground state.", "Its Ce comes out tetravalent, with no moment, which is doubtful in a compound without N, O, F or Cl: in our tests Ce was trivalent in all 30 such compounds that had a gap and a measured structure, though most of their formulas ask for that. So the real crystal, if it exists, may have moments on Ce, and then a narrower gap or none, whatever the method's usual error."]}, "run_times": {"this_property": ["HSE06 single point with band energies, 2 runs (8 atoms, bands at 7 k-points): 82 s (30 k-points) and 1.9 min (54 k-points) on 16 vCPUs.", "r²SCAN+SOC single point with band energies (8 atoms, 54 k-points, with a search for the band edges over many further k-points): 14 s on 16 vCPUs (Intel Xeon).", "HSE06+SOC single point with band energies (8 atoms, 30 k-points, bands at 3 k-points): 11 min on 16 vCPUs (Intel Xeon).", "r²SCAN single point, 2 runs (8 atoms): 13 s (36 k-points) and 21 s (144 k-points) on 4 vCPUs (Intel Xeon).", "r²SCAN single point with band energies (8 atoms, 100 k-points, bands at 163 k-points): 12 s on 16 vCPUs (Intel Xeon).", "r²SCAN single point with band energies, 2 runs (8 atoms, 100 k-points): 19 s (bands at 38 k-points) and 21 s (bands at 22 k-points) on 4 vCPUs (Intel Xeon).", "Together these used 3.9 vCPU-hours."]}}